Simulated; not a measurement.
{"formula": "C18H16O6", "space_group": "P-1", "property": "orbital make-up of the electronic states", "method": {"name": "r²SCAN+rVV10, with Löwdin's projections of the states", "program": "our DFT code", "known_error": "In our tests on 61 crystals, our DFT code and VASP agreed within 0.05 eV on a centre and 1 point on a share nine times in ten, but another choice of orbitals often changes a share by 10 to 60% of itself, and typically moves a centre by 0.1 eV, or by 0.3 for an early metal's d and 0.7 for a metal's p."}, "notes": ["Our DFT code projects the states on free atoms' orbitals, made orthogonal by Löwdin's method, and our own script averages over energy, so counts and shares are approximate.", "A shell's centre is the mean energy of the middle 80% of its filled states, over all its element's atoms, and its marks are the means around their 10% and 90% points. Its count includes its share of the bonds, so a formally empty shell has one too.", "What a shell has below the lowest energy that is counted, as in the 2s bands of N, O and F, is left out, so its count can be short.", "Energies are from the valence-band top, and states are counted down to −12 eV. A shell may have gaps between its marks, so its centre is a mean and needn't be a level. Weight in a distant band can pull a mark far out, and the centre too.", "The shares of the highest filled and the lowest empty state are means over any states that are degenerate with them. Those within 0.3 eV can differ, since a flatter band nearby can outweigh that state.", "The rest of the states lies in shells that aren't named, such as most elements' outer s, or in no orbital, as between the atoms."], "caution": "The crystal's structure or ground state is in some doubt; see the notes after the results.", "values": {"filled_shells": {"C 2p": {"electrons_per_atom": 2.6, "centre_eV": -5.51, "lower_mark_eV": -9.4, "upper_mark_eV": -1.6}, "H 1s": {"electrons_per_atom": 0.7, "centre_eV": -5.67, "lower_mark_eV": -9.5, "upper_mark_eV": -3.1}, "O 2p": {"electrons_per_atom": 4.3, "centre_eV": -4.45, "lower_mark_eV": -8.1, "upper_mark_eV": -1.0}}, "shares_within_0.3_eV_of_the_valence_band_top_percent": {"C 2p": 62, "O 2p": 33, "H 1s": 3, "the rest": 1}, "shares_within_0.3_eV_of_the_conduction_band_bottom_percent": {"C 2p": 62, "O 2p": 35, "H 1s": 1, "the rest": 2}, "shares_of_the_highest_filled_state_percent": {"C 2p": 66, "O 2p": 30, "H 1s": 2, "the rest": 1}, "shares_of_the_lowest_empty_state_percent": {"C 2p": 60, "O 2p": 38, "the rest": 2}}, "structure": {"cell": {"a": 4.586, "b": 8.363, "c": 9.593, "alpha": 94.07, "beta": 90.09, "gamma": 98.44}, "sites": [["C", "2i", 0.0099, 0.3216, 0.2291], ["C", "2i", 0.0492, 0.485, 0.286], ["C", "2i", 0.107, 0.4051, 0.7706], ["C", "2i", 0.1658, 0.0637, 0.2276], ["C", "2i", 0.1836, 0.7262, 0.882], ["C", "2i", 0.3022, 0.4535, 0.8825], ["C", "2i", 0.3091, 0.6853, 0.4449], ["C", "2i", 0.3404, 0.6144, 0.9386], ["C", "2i", 0.461, 0.3321, 0.9411], ["H", "2i", 0.0547, 1.0057, 0.7673], ["H", "2i", 0.078, 0.2796, 0.7309], ["H", "2i", 0.1096, 0.7289, 0.4848], ["H", "2i", 0.2355, 0.066, 0.1189], ["H", "2i", 0.2161, 0.8497, 0.9276], ["H", "2i", 0.3234, 0.0096, 0.2868], ["H", "2i", 0.4038, 0.7595, 0.362], ["H", "2i", 0.4684, 0.6869, 0.5291], ["O", "2i", 0.1737, 0.2247, 0.2901], ["O", "2i", 0.2443, 0.5196, 0.3922], ["O", "2i", 0.4292, 0.1906, 0.8908]], "relaxed_in": "r²SCAN+rVV10", "starting_structure": "a measured one from the Crystallography Open Database"}, "ground_state": {"method": "r²SCAN+rVV10", "program": "our DFT code", "energy_above_hull_meV_per_atom": 246, "magnetic_order": "none"}, "notes_on_the_results": {"notes": ["The remaining notes are on the crystal's structure and ground state.", "Its volume ends 5% smaller than in the measured structure from which it began. The calculation leaves out thermal and zero-point expansion.", "In our tests on crystals of molecules, so narrow a gap in r²SCAN+rVV10 was typically 25 to 40% narrower than HSE06's, which may itself be too narrow."]}, "run_times": {"this_property": ["Our DFT code, r²SCAN+rVV10 single point with density of states (40 atoms, 54 k-points, 504-point k-mesh for the density of states): 92 s on 16 vCPUs (Intel Xeon)."]}}